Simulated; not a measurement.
{"formula": "Tm6FeSb2", "space_group": "P-62m", "property": "surface energy and work function", "of": {"face": "(1 1 -2 0)", "terminations": ["2 Tm, with FeSb2 at 0.95 Å beneath it as cut", "Tm, with 2 Tm at 0.31 Å beneath it as cut"]}, "method": {"name": "r²SCAN+rVV10 on a slab", "program": "our DFT code", "known_error": "In our r²SCAN tests on four faces of Fe and Ni, work functions were 0.25 to 1.0 eV too low, and Fe's mean surface energy matched measurement; other magnets' are untested."}, "notes": ["The slab was started in the crystal's magnetic order, and no other was tried at the face.", "The surface stress is rough: in our test on one face of a metal, it went from 0.8 to 1.9 N/m with the mesh and the thickness.", "The moments are sizes, for each element's outermost atoms, however deep those lie. Each is within a sphere whose radius is about 0.4 of its atom's shortest bond, so a change in that bond at the face changes the value by that alone.", "The cut breaks 17.6 Tm–Tm (3.45 to 3.58 Å), 14.1 Tm–Sb (3.13 to 3.20 Å) and 1.8 Tm–Fe (3.18 Å) bonds per nm², for the two new faces together.", "The slab's two sides differ, so its energy and stress are their means, and any pair of numbers is in the order of the terminations.", "The slab is bare and stoichiometric. A learned potential (PET-OMat) chose its cut and starting positions, from which r²SCAN+rVV10 relaxed it, with its middle held. A reconstruction may have been missed, and no other thickness was tried.", "The values leave out spin–orbit coupling.", "The remaining notes are on the crystal's structure and ground state.", "Tm is calculated as trivalent, with its 4f electrons held in the core, so their moment and levels are left out. Its PAW file is pslibrary's, regenerated with an added f projector that was set by agreement with VASP.", "The ground state's values with spin–orbit coupling are our DFT code's without it, plus the changes that VASP finds in r²SCAN, since our DFT code can't add it with our PAW files that hold 4f electrons in the core.", "r²SCAN+rVV10 can give a metal moments that are too large, or that the real one lacks, and can choose the wrong order."], "values": {"mean_surface_energy_J_per_m2": 1.19, "work_function_eV": [3.22, 3.2], "mean_tensile_surface_stress_averaged_over_directions_N_per_m": 1.1, "outer_atoms_move_out_from_slab_middle_A": [{"Tm": 0.04}, {"Tm": 0.09}], "moment_within_spheres_of_topmost_atoms_μB": [{"Fe": 2.28}, {"Fe": 2.35}], "their_moment_within_spheres_in_the_crystal_μB": [{"Fe": 2.45}, {"Fe": 2.45}]}, "structure": {"cell": {"a": 8.023, "c": 4.097}, "sites": [["Tm", "3f", 0.3967, 0, 0], ["Tm", "3g", 0.763, 0, 0.5], ["Fe", "1a", 0, 0, 0], ["Sb", "2d", "1/3", "2/3", 0.5]], "relaxed_in": "r²SCAN+rVV10", "starting_structure": "a measured one from the Crystallography Open Database", "slab": {"atoms": 27, "thickness_A": 12.0, "surface_cell": {"a": 4.1, "b": 13.9, "gamma": 90.0}}}, "ground_state": {"method": "r²SCAN+rVV10", "program": "our DFT code", "energy_above_hull_meV_per_atom": 0, "magnetic_order_without_4f_moments": "ferromagnetic"}, "run_times": {"this_property": ["The learned potential PET-OMat, first guess at the structure, which DFT may not use (9 atoms): 7 s on 4 vCPUs (AMD EPYC).", "The learned potential PET-OMat, screening and relaxations of candidate slabs, 3 runs (at most 96 atoms): from 22 s (1 face) to 2.3 min (10 faces) on 16 vCPUs (Intel Xeon), summing to 3.4 min.", "Our DFT code, r²SCAN+rVV10 relaxation in a fixed cell, 3 runs (spin-polarised, cell with vacuum): from 2.5 min (18 atoms, 45 k-points, 5 steps) to 4.3 min (27 atoms, 27 k-points, 5 steps) on 16 vCPUs (AMD EPYC), summing to 9.3 min.", "Our DFT code, r²SCAN+rVV10 single point, 6 runs (spin-polarised): from 48 s (9 atoms, 784 k-points) to 5.7 min (27 atoms, 56 k-points, cell with vacuum) on 16 vCPUs (AMD EPYC), summing to 17 min.", "Together these used 8.0 vCPU-hours.", "These runs were for 3 cuts of its faces together."]}}